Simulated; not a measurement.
{"film": "amorphous In–Ga–Zn oxide (In:Ga:Zn = 3:1:2)", "defect": "two H in an oxygen vacancy", "method": "Plane-wave PAW DFT in VASP 6.6.1, with the potentials In_d, Ga_d_GW, Zn, O and H, at 450 eV, in a periodic amorphous cell of about 72 metal atoms, made self-consistent at the one k-point (¼, ¼, ¼). Each run begins with a rough one in PBEsol, which in a charged cell gives a BRMIX warning, as it starts from neutral atoms. Every run is a single point at a structure that r²SCAN relaxed in our DFT code, in a cell that a learned potential had quenched. A defect's structure is a minimum from a search about one site. It needn't be the lowest there, nor its charge the stable one. The cell has one defect for about 100 O, and a uniform background cancels any charge. Its O are matched to the perfect film's by the least movement, which also names any vacant site, and a distance from the defect is from the nearest of that site and its H. r²SCAN and LAK are meta-GGAs, and HSE06 is a screened hybrid. A quadrupole coupling, as NMR sees it, is C_Q = eQV_zz/h, where V_zz is the largest principal value in size of the electric field gradient at the nucleus, with the atoms at rest and no spin. η is that tensor's asymmetry, from 0 to 1, and near 1 the sign of C_Q means little. Q is 2.85783 for ²H, −25.58 for ¹⁷O, 772 for ¹¹⁵In, 107 for ⁷¹Ga and 122 for ⁶⁷Zn, in mb (Pyykkö, Mol. Phys. 116, 1328, 2018), the last good to 8%. The cores are frozen, so their polarisation is left out. The atoms described are any H, any hydroxyl's O, the nearest metal to any H on metal and, where electrons are trapped, the nearby metal or pair of metals whose spheres gain most s electrons in r²SCAN. Beside an H, those must also match the metals that hold the electrons in our DFT code. If that leaves no O or no metal, the most changed one is added, which is that within 4 Å whose 1s level the defect moves most, up or down. In, Ga and Zn count as bonded to O within 2.65, 2.35 and 2.5 Å, and to H within 2.45, 2.2 and 2.25, and H to O within 1.3.", "film's_making": "The film is modelled by 7 cubic, periodic and stoichiometric cells of 168 atoms, with no surface and no hydrogen of their own. A learned potential cooled each from a melt, at 10 K/ps from 1,900 to 700 K, at no pressure. 1 more of this film's cells was dropped for beginning to crystallise. r²SCAN relaxed the cells to zero pressure, though a cube keeps a shear stress of about 1 GPa, and aged them: it put a vacancy (neutral, and +2) or a proton at each O, or a hydride beside each metal atom, relaxed, undid that and relaxed again, and kept any form that was over 0.04 eV lower with no O–O or metal–metal bond. A wider search can still find lower ones. A sputtered or ALD film isn't made so, and its structure may differ.", "known_errors": "Against PySCF's r²SCAN with all electrons in 11 small molecules, the gradients at In, Ga and Zn were on average 10 to 12% too small with the usual potentials, and 2 to 4% with semicore ones, which free the next s and p shells. With either they were about 4% too small at O, and 3% too large at H. In four cells of amorphous InGaZnO₄, semicore potentials raised In's by 10%, Ga's by 9% and Zn's by 4%. No value here is corrected for that. In five defects' cells with the usual potentials, a cutoff of 600 eV or four k-points moved an element's in r²SCAN by under 1% on average. No larger cell was tried, and no second code has repeated a film.", "lab_check": "Against seven measured couplings of Zn, Ga and O in crystalline oxides and hydroxides, r²SCAN's median miss was 20%, which misses our bar of 15%, LAK's 20% and HSE06's 18%. r²SCAN's were 20 to 26% too small at three Ga, 43% at the one Zn, and up to 17% too large at three O. With semicore potentials, which we tried afterwards, its median miss was 18%. We found none at In or H, or in a film.", "series": "Quadrupole couplings: pairs of H in oxygen vacancies in amorphous In–Ga–Zn oxide (In:Ga:Zn = 3:1:2)", "cell": {"name": "cell 4, site 73", "atoms_with_no_defect": "In36 Ga12 Zn24 O96", "side_Å": 12.93, "film's_density_g/cm³": 6.19}, "charge": "+2", "hydrogen_is": "one H on metal and a hydroxyl", "metals_about_the_vacant_site_in_the_perfect_film": "In2GaZn", "atoms_within_4_Å_of_the_defect_or_described_below,_by_their_numbers_in_this_cell,_xyz_in_Å": "the vacant site: -0.31 -0.21 0.16; H 167: 0.00 0.00 0.00; H 168: 1.40 -2.20 0.14; O 141: 2.30 -1.78 0.27; O 161: 0.15 -3.20 -0.09; In 24: 1.79 0.36 0.23; In 3: -1.40 0.64 -1.34; Ga 45: -1.37 0.75 1.89; Ga 37: 1.21 -4.34 -1.12; O 155: -2.60 0.76 0.51; O 96: -0.72 -0.83 2.61; In 23: 3.55 -3.18 1.50; In 18: 3.55 -1.83 -1.54; O 131: -0.22 2.14 1.75; O 153: 0.06 2.39 -1.50; In 16: 0.31 -4.34 1.68; O 143: 2.16 -3.40 -2.35; Zn 49: -1.59 -2.67 -0.60; O 145: 1.80 -3.25 2.80; O 156: -2.43 -1.23 -1.55; O 164: 2.21 -5.00 0.32; O 87: -0.35 0.03 -2.99; O 76: 2.52 0.11 -1.75; Ga 47: 0.17 3.11 0.21; O 137: 2.12 0.15 2.31; O 88: 4.58 -3.16 -0.29; O 103: 2.11 2.47 0.79; O 148: -2.88 -2.56 0.95; Zn 57: -3.92 -1.05 0.06; In 33: 1.14 -1.17 3.72; In 6: 1.28 1.15 -3.39; Zn 67: -1.24 -1.56 -3.34; In 31: -2.28 -2.15 3.01; O 152: -2.75 2.17 -1.90", "about_this_form": ["The perfect film here is a lower form of the cell, to which the search for this defect led."], "nuclei": [{"nucleus": "²H of atom 167", "is": "an H on metal", "neighbours_(and_how_many_O_each_metal_has)": "In at 1.84 Å (4 O), In at 2.04 Å (5 O); nearest O at 2.76 and 2.77 Å", "C_Q_MHz": {"r²SCAN": 0.054, "LAK": 0.056, "HSE06": 0.056}, "η": {"r²SCAN": 0.18, "LAK": 0.18, "HSE06": 0.18}}, {"nucleus": "²H of atom 168", "is": "a hydroxyl's H", "neighbours_(and_how_many_O_each_metal_has)": "nearest O at 0.999 and 1.62 Å; its O has In at 2.20 Å (6 O), In at 2.20 Å (4 O), In at 2.25 Å (6 O)", "C_Q_MHz": {"r²SCAN": 0.192, "LAK": 0.19, "HSE06": 0.193}, "η": {"r²SCAN": 0.06, "LAK": 0.06, "HSE06": 0.06}}, {"nucleus": "¹⁷O of atom 141", "is": "a hydroxyl's O", "neighbours_(and_how_many_O_each_metal_has)": "In at 2.20 Å (6 O), In at 2.20 Å (4 O), In at 2.25 Å (6 O); H at 0.999 Å", "from_the_defect_Å": 1.0, "in_the_perfect_film": "In at 2.06 Å (5 O), In at 2.07 Å (6 O), In at 2.11 Å (6 O)", "moved_from_there_Å": 0.17, "in_the_perfect_film_in_r²SCAN": {"C_Q_MHz": 3.65, "η": 0.61}, "C_Q_MHz": {"r²SCAN": -4.44, "LAK": -4.77, "HSE06": -4.39}, "η": {"r²SCAN": 0.54, "LAK": 0.46, "HSE06": 0.57}}, {"nucleus": "¹¹⁵In of atom 24", "is": "the nearest metal to an H on metal", "neighbours": "O at 2.12, 2.12, 2.20 and 2.20 Å; H at 1.84 Å; nearest metal Ga at 3.19 Å", "from_the_defect_Å": 1.84, "in_the_perfect_film": "O at 2.06, 2.11, 2.13, 2.14 and 2.33 Å; nearest metal In at 3.17 Å", "moved_from_there_Å": 0.29, "in_the_perfect_film_in_r²SCAN": {"C_Q_MHz": 145, "η": 0.51}, "C_Q_MHz": {"r²SCAN": -158, "LAK": -156, "HSE06": -169}, "η": {"r²SCAN": 0.57, "LAK": 0.57, "HSE06": 0.52}}], "other_atoms_within_4_Å": {"columns": "the atom (and its neighbours), its distance from the defect in Å, C_Q in MHz in the perfect film in r²SCAN, the same here in r²SCAN, LAK and HSE06, and η here in r²SCAN", "rows": ["O 161 (InGaZn) 1.62 6.57 3.24 3.10 3.35 0.39", "In 3 (5 O and 1 H, was 6 O) 2.04 216 183 179 195 0.96", "Ga 45 (4 O, was 5 O) 2.25 2.4 11.7 11.9 12.2 0.45", "Ga 37 (4 O) 2.49 -16.9 -12.0 -12.0 -12.5 0.83", "O 155 (In2GaZn) 2.52 2.47 -2.06 -2.02 -2.14 0.21", "O 96 (In2Ga) 2.56 5.19 5.45 5.09 5.72 0.39", "In 23 (6 O) 2.73 160 -166 -164 -175 0.34", "In 18 (6 O) 2.74 -296 228 225 237 0.32", "O 131 (InGa2) 2.77 5.26 5.32 5.03 5.50 0.59", "O 153 (In3Ga) 2.82 -2.96 -2.66 -2.58 -2.72 0.25", "In 16 (5 O) 2.86 -163 -185 -185 -196 0.84", "O 143 (InGa2) 2.86 4.34 4.72 4.30 4.99 0.18", "Zn 49 (4 O) 2.88 -24.0 -29.7 -30.0 -30.9 0.86", "O 145 (In4) 2.89 2.35 1.82 1.77 1.88 0.44", "O 156 (InZn4) 2.91 0.69 1.53 1.45 1.61 0.19", "O 164 (In2GaZn) 2.92 3.12 3.45 3.31 3.56 0.50", "O 87 (In2Zn) 3.01 4.32 4.76 4.25 5.07 0.65", "O 76 (In3Zn) 3.07 2.68 3.05 2.87 3.24 0.77", "Ga 47 (5 O, was 4 O) 3.12 22.6 23.7 24.1 24.7 0.16", "O 137 (In4) 3.14 1.20 -1.67 -1.56 -1.75 0.80", "O 88 (In3) 3.34 5.37 5.53 5.10 5.84 0.37", "O 103 (In3Ga) 3.34 -3.60 3.43 3.25 -3.57 0.98", "O 148 (In2Zn2) 3.58 -2.72 2.76 2.61 2.91 0.47", "Zn 57 (5 O) 3.71 17.1 15.0 15.4 15.2 0.53", "In 33 (6 O) 3.74 270 251 250 264 0.35", "In 6 (6 O) 3.80 -353 381 376 400 0.92", "Zn 67 (4 O) 3.87 21.3 -25.4 -25.8 -26.4 0.99", "In 31 (5 O) 3.97 -178 -221 -220 -232 0.40", "O 152 (In3Zn) 3.98 1.74 1.43 1.35 1.47 0.32"]}, "run_times": ["r²SCAN ground state, with core levels and field gradients, in VASP, 2 runs (168 to 169 atoms): 584 to 618 s each on 16 vCPUs (Intel Xeon).", "LAK ground state, with core levels and field gradients, in VASP (169 atoms): 1,098 s on 16 vCPUs (AMD EPYC).", "HSE06 ground state, with core levels and field gradients, in VASP (169 atoms): 2,394 s on 16 vCPUs (AMD EPYC)."]}